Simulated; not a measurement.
{"formula": "La2O3", "space_group": "P-3m1", "property": "the elastic constants, and the bulk, shear and Young's moduli", "method": {"name": "small strains, starting from the crystal as relaxed in rev-vdW-DF2", "program": "VASP 6.6.1", "run_in": "rev-vdW-DF2", "as_run": ["VASP strained the relaxed crystal, in rev-vdW-DF2."], "by_quantity": ["bulk modulus: rev-vdW-DF2, Hill's mean"], "in_general": "The cell is strained slightly along each independent direction, its atoms are relaxed, and the elastic constants are read from the stresses, in the ground state's own method and magnetic order. The moduli are Hill's means for a dense polycrystal at 0 K. They say how a perfect crystal gives at first, and nothing of when it yields or breaks. Our DFT code, VASP or ABINIT gives the forces and stresses, and our own scripts fit the constants to them. Outside our DFT code they also relax the atoms, and they correct VASP's stress for its cutoff."}, "notes": ["VASP strained the relaxed crystal, in rev-vdW-DF2."], "caution": "Some of these results are doubtful; see the notes after them.", "structure": {"cell": {"a": 3.928, "c": 6.096}, "sites": [["La", "2d", "1/3", "2/3", 0.2456], ["O", "1a", 0, 0, 0], ["O", "2d", "1/3", "2/3", 0.6459]], "relaxed_in": "rev-vdW-DF2", "starting_structure": "a calculated one from the Materials Project"}, "values": {"bulk_modulus_in_GPa": 119, "shear_modulus_in_GPa": 43, "Young's_modulus_in_GPa": 115}, "notes_on_the_results": {"notes": ["Elastic constants in GPa (atoms relaxed under strains of about 1%, x along a and y in the plane of a and b): C₁₁ = 207, C₁₂ = 125, C₁₃ = 83.1, C₃₃ = 131, C₄₄ = 63.8, C₁₄ = 28.7.", "A polycrystal, by Hill's mean: bulk modulus 119 GPa, shear modulus 43.1 GPa, Young's modulus 115 GPa, Poisson's ratio 0.34. The crystal is so anisotropic that the mean is only a rough guide, since Reuss's and Voigt's bounds put the shear modulus between 35.4 and 50.8 GPa."]}, "run_times": {"this_calculation": ["The learned potential PET-OMat, finite-difference Hessian to precondition DFT's relaxation, 4 runs (5 atoms): 9 s each on 4 vCPUs (AMD EPYC), summing to 36 s.", "VASP, rev-vdW-DF2 relaxation in a fixed cell for the elastic constants, 4 runs (5 atoms, 288 k-points, 3 steps): 2.2 to 5.3 min each on 16 vCPUs (AMD EPYC), summing to 14 min.", "Together these used 3.7 vCPU-hours."]}}